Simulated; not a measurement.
{"formula": "BaCa5Mg6", "space_group": "Cmmm", "property": "electric field gradients and quadrupole couplings", "method": {"name": "r²SCAN", "program": "dft", "known_error": "In our tests on 74 crystals, 83 quadrupole couplings of various elements lay typically 10% from the measured ones, and within 25% four times in five, though small ones can be far off."}, "notes": ["The gradients are for atoms at rest. Vzz is the tensor's principal value of largest size. A coupling is the size of eQVzz/h, for the isotope's tabulated quadrupole moment Q (Stone, IAEA, INDC(NDS)-0833, 2021). A site's number counts its element's sites in the structure's order."], "caution": "Some of these results are doubtful; see the notes after them.", "values": {"sites": {"Ba": {"Vzz_1e21_V_per_m2": null}, "Ca1": {"Vzz_1e21_V_per_m2": 0.47, "asymmetry": 0.06, "isotope": "43Ca", "quadrupole_coupling_size_MHz": 0.467, "highest_NQR_line_MHz": 0.1}, "Ca2": {"Vzz_1e21_V_per_m2": -0.3, "asymmetry": 0.62, "isotope": "43Ca", "quadrupole_coupling_size_MHz": 0.293, "highest_NQR_line_MHz": 0.06}, "Ca3": {"Vzz_1e21_V_per_m2": 0.31, "asymmetry": 0.26, "isotope": "43Ca", "quadrupole_coupling_size_MHz": 0.31, "highest_NQR_line_MHz": 0.066}, "Mg1": {"Vzz_1e21_V_per_m2": 0.31, "asymmetry": 0.09, "Vzz_axis": "along a", "isotope": "25Mg", "quadrupole_coupling_size_MHz": 1.5, "highest_NQR_line_MHz": 0.45}, "Mg2": {"Vzz_1e21_V_per_m2": 0.24, "asymmetry": 0.01, "Vzz_axis": "along its bonds to Ba and Ca", "isotope": "25Mg", "quadrupole_coupling_size_MHz": 1.16, "highest_NQR_line_MHz": 0.349}}}, "structure": {"cell": {"a": 5.723, "b": 17.144, "c": 8.073}, "sites": [["Ba", "2a", 0, 0, 0], ["Ca", "2d", 0, 0, 0.5], ["Ca", "4i", 0, 0.3317, 0], ["Ca", "4j", 0, 0.3379, 0.5], ["Mg", "4l", 0, 0.5, 0.2618], ["Mg", "8n", 0, 0.1731, 0.2648]], "relaxed_in": "r²SCAN", "starting_structure": "a calculated one from the Alexandria database"}, "ground_state": {"method": "r²SCAN", "program": "dft", "energy_above_hull_meV_per_atom": 41, "magnetic_order": "none"}, "notes_on_the_results": {"notes": ["In 10²¹ V/m², Vzz comes out as −0.7 (asymmetry 0.84) at Ba. That isn't given as a value, since it changes much with the k-points.", "At Mg2, a coarser mesh of k-points changes the gradient by 6%.", "At Ca1, Ca2 and Ca3, a coarser mesh of k-points may change the gradient by up to a quarter, or by 0.04 × 10²¹ V/m² where it is small.", "Where the asymmetry is near 1, Vzz's sign and axis say little."]}, "run_times": {"this_property": ["r²SCAN single point with electric field gradients, 2 runs (12 atoms): 8 s (216 k-points) and 15 s (480 k-points) on 16 vCPUs (AMD EPYC)."]}}